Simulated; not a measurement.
{"formula": "ThRu", "space_group": "Cmcm", "property": "Bader charges", "method": {"name": "r²SCAN, with Bader's analysis of the density", "program": "our DFT code", "known_error": "In our tests on over 100 crystals, our DFT code's and VASP's mean charges of an element differed by 0.01 e in the median, and by about 0.3 e at most, in perchlorates, where our DFT code's match a calculation with all the electrons."}, "notes": ["A Bader charge is not an oxidation state: in a salt it's usually smaller, and in an alloy it also counts how the atoms share the space.", "Our own script averages the atoms' charges, and gives any maximum of the density on a bond between two like atoms of a non-metal or metalloid to those atoms.", "Electrons between the atoms, as in an electride, count as an atom's unless the density has a maximum there.", "The values leave out spin–orbit coupling."], "structure": {"cell": {"a": 3.852, "b": 11.773, "c": 3.936}, "sites": [["Th", "4c", 0, 0.136, 0.25], ["Ru", "4c", 0, 0.4073, 0.25]], "relaxed_in": "r²SCAN", "starting_structure": "a calculated one from the Materials Project"}, "values": {"mean_charges_e": {"Th": 1.32, "Ru": -1.32}, "mean_basin_volumes_Å3": {"Th": 22.5, "Ru": 22.1}}, "ground_state": {"method": "r²SCAN", "program": "our DFT code", "energy_above_hull_meV_per_atom": 0, "magnetic_order": "none"}, "run_times": {"this_property": ["Our DFT code, r²SCAN single point with Bader charges (4 atoms, 2,304 k-points): 40 s on 4 vCPUs (Intel Xeon)."]}}